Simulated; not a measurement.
{"formula": "CuInTeS", "space_group": "Cc", "property": "vacancy", "of": {"defect": "Te vacancy", "charge": 0}, "method": {"name": "r²SCAN+rVV10 supercell, relaxed in a fixed cell", "program": "dft", "known_error": "In 25 pure metals the vacancy's energy was 0.3 eV from the measured one on average and up to 1.1 eV off, and five vacancies other than O's in compounds with a gap were 0.2 to 1.1 eV too low; no alloy or metallic compound was checked, and of magnetic compounds only two oxides, whose O vacancies were 0.3 and 0.9 eV too high."}, "notes": ["It is in a supercell of 64 atoms that repeats every 11.7 Å.", "In the compound the chemical potential of Te is at most its element's, and wherever it is lower, the vacancy costs less by as much.", "Only the neutral defect was calculated, though in a crystal with a gap a charged one may cost less.", "The values leave out spin–orbit coupling.", "The remaining notes are on the crystal's structure and ground state.", "r²SCAN+rVV10 puts Cu's and Ag's filled d levels too high, so such a compound's gap is typically 0.6 to 1.1 eV too narrow, and can close."], "structure": {"cell": {"a": 8.259, "b": 8.261, "c": 7.165, "beta": 125.06}, "sites": [["Cu", "4a", 0, 0.0969, 0], ["In", "4a", 0.0433, 0.3608, 0.5004], ["Te", "4a", 0.379, 0.1437, 0.2488], ["S", "4a", 0.4136, 0.3882, 0.7514]], "relaxed_in": "r²SCAN+rVV10", "starting_structure": "a calculated one from the Open Quantum Materials Database"}, "values": {"formation_energy_with_its_atom_put_in_its_element_eV": 1.9, "the_same_with_no_atom_moved_eV": 3.27, "element_as": "trigonal Te (space group P3_121)", "change_of_net_moment_muB": 0.0}, "ground_state": {"method": "r²SCAN+rVV10", "program": "dft", "energy_above_hull_meV_per_atom": 23, "magnetic_order": "none"}, "notes_on_the_results": {"notes": ["Relaxing moves the nearest atoms: 2 Cu by 0.44 Å outwards on average; 2 In by 0.53 Å inwards on average. The only distance that shortens by 0.4 Å or more, to under 3.6 Å, is In–In, from 4.26 to 3.02 Å.", "The crystal's gap in r²SCAN+rVV10 is 0.47 eV, and the vacancy leaves no level deep in it, and no free electrons or holes. Its filled levels lie in the valence band or near it, so any electrons that it frees lie that low, which doesn't rule out a deep donor.", "A learned potential (PET-OMat) gave DFT its first guess, and found no other low minimum by pushing the atoms around this vacancy. From the undistorted crystal, DFT reached the same energy."]}, "run_times": {"this_property": ["The learned potential PET-OMat, relaxations of a supercell with a vacancy (63 atoms, 1 defect position): 48 s on 16 vCPUs (AMD EPYC).", "r²SCAN+rVV10 relaxation in a fixed cell, 3 runs (9 k-points): from 69 s (63 atoms, 8 steps) to 3.1 min (63 atoms, 6 steps) on 16 vCPUs, summing to 6.5 min.", "r²SCAN+rVV10 single point, 6 runs (63 atoms): from 47 s (9 k-points) to 2.3 min (9 k-points, spin-polarised) on 16 vCPUs, summing to 11 min.", "r²SCAN+rVV10 single point (8 atoms, 72 k-points): 12 s on 4 vCPUs (Intel Xeon).", "Together these used 4.8 vCPU-hours.", "Its runs, timed or not, include those on the perfect crystal, but not any shared ones behind its element's energy."]}}